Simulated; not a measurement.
{"formula": "CeRu3B2", "space_group": "P6/mmm", "property": "orbital make-up of the electronic states", "method": {"name": "r²SCAN, with Löwdin's projections of the states", "program": "our DFT code", "known_error": "In our tests on 61 crystals, our DFT code and VASP agreed within 0.05 eV on a centre and 1 point on a share nine times in ten, but another choice of orbitals often changes a share by 10 to 60% of itself, and typically moves a centre by 0.1 eV, or by 0.3 for an early metal's d and 0.7 for a metal's p."}, "notes": ["Our DFT code projects the states on free atoms' orbitals, made orthogonal by Löwdin's method, and our own script averages over energy, so counts and shares are approximate.", "A shell's centre is the mean energy of the middle 80% of its filled states, over all its element's atoms, and its marks are the means around their 10% and 90% points. Its count includes its share of the bonds, so a formally empty shell has one too.", "Energies are from the Fermi level, and states are counted down to −12 eV, or −17 for Ce 5d and B 2p. A shell may have gaps between its marks, so its centre is a mean and needn't be a level. Weight in a distant band can pull a mark far out, and the centre too.", "Densities of states are of both spins, and are converged to about 5%, except beside narrow peaks and in dips. Those at the Fermi level are averaged over about 0.1 eV, so beside a steep edge they take in its tail.", "The rest of the states lies in shells that aren't named, such as most elements' outer s, or in no orbital, as between the atoms. Most metals' empty p shells aren't projected on, so their neighbours' counts and shares take in part of that weight.", "The d shell of Ce is wide enough to take in part of the neighbours' states, so its weight in the filled states and at the Fermi level can be too high.", "These states are calculated without spin–orbit coupling, which would split Ce 4f.", "The remaining notes are on the crystal's structure and ground state.", "r²SCAN leaves the 4f electron of trivalent Ce at the Fermi level, which can make an insulator a metal. A partly filled 4f shell has several states in r²SCAN, and a calculation can end in one that is up to 0.1 eV per atom above the lowest."], "values": {"filled_shells": {"Ce 5d": {"electrons_per_atom": 2.3, "centre_eV": -2.57, "lower_mark_eV": -5.9, "upper_mark_eV": -0.6}, "Ce 4f": {"electrons_per_atom": 1.1, "centre_eV": -0.87, "lower_mark_eV": -2.8, "upper_mark_eV": -0.1}, "Ru 4d": {"electrons_per_atom": 7.2, "centre_eV": -2.59, "lower_mark_eV": -5.7, "upper_mark_eV": -0.6}, "B 2p": {"electrons_per_atom": 2.3, "centre_eV": -3.75, "lower_mark_eV": -5.8, "upper_mark_eV": -1.2}}, "states_at_the_fermi_level_per_eV_per_atom": 0.65, "mean_states_per_eV_per_atom_in_ranges_from_the_fermi_level": {"−1.5 to 0 eV": 1.1, "−0.3 to 0 eV": 0.82, "0 to 0.3 eV": 0.82, "0 to 1.5 eV": 1.74}, "shares_at_the_fermi_level_percent": {"Ru 4d": 55, "Ce 4f": 23, "B 2p": 9, "Ce 5d": 8, "the rest": 5}, "states_at_the_fermi_level_per_eV_per_atom_of_its_element": {"Ce 5d": 0.33, "Ce 4f": 0.9, "Ru 4d": 0.71, "B 2p": 0.17}}, "structure": {"cell": {"a": 5.511, "c": 2.998}, "sites": [["Ce", "1a", 0, 0, 0], ["Ru", "3g", 0.5, 0, 0.5], ["B", "2c", "1/3", "2/3", 0]], "relaxed_in": "r²SCAN", "starting_structure": "a measured one from the Crystallography Open Database"}, "ground_state": {"method": "r²SCAN", "program": "our DFT code", "energy_above_hull_meV_per_atom": 0, "magnetic_order": "none"}, "notes_on_the_results": {"notes": ["Within 1.5 eV of the Fermi level the density of states, per eV and atom and averaged over about 0.1 eV, is highest (4.73) at +1.15 eV. It stays above half of that from +0.93 to +1.28 eV. Within 1.5 eV of the Fermi level it is lowest (0.61) at the upper end of that range."]}, "run_times": {"this_property": ["Our DFT code, r²SCAN single point with density of states (6 atoms, 768 k-points, 4,312-point k-mesh for the density of states): 28 s on 4 vCPUs (AMD EPYC)."]}}